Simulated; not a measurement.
{"formula": "NaSbBr4", "space_group": "C2/c", "property": "Bader charges", "method": {"name": "r²SCAN+rVV10, with Bader's analysis of the density", "program": "our DFT code", "known_error": "In our tests on over 100 crystals, our DFT code's and VASP's mean charges of an element differed by 0.01 e in the median, and by about 0.3 e at most, in perchlorates, where our DFT code's match a calculation with all the electrons."}, "notes": ["Sites are numbered by element in the order of the structure's list, and are given only where an element's atoms differ by 0.05 e or more.", "A Bader charge is not an oxidation state: in a salt it's usually smaller, and in an alloy it also counts how the atoms share the space.", "Our own script averages the atoms' charges, and gives any maximum of the density on a bond between two like atoms of a non-metal or metalloid to those atoms.", "The values leave out spin–orbit coupling.", "The remaining notes are on the crystal's structure and ground state.", "The gap of a halide in r²SCAN+rVV10 is typically 25 to 35% too narrow, by our tests.", "With spin–orbit coupling a gap in r²SCAN+rVV10 is usually too narrow, so it needn't be nearer the real one than the gap without."], "values": {"mean_charges_e": {"Na": 0.88, "Sb": 1.42, "Br": -0.57}, "charges_of_unlike_sites_e": {"Br1": -0.52, "Br2": -0.63}, "mean_basin_volumes_Å3": {"Na": 9.8, "Sb": 21.4, "Br": 39.5}}, "structure": {"cell": {"a": 8.45, "b": 15.693, "c": 7.071, "beta": 125.51}, "sites": [["Na", "4e", 0, 0.0855, 0.25], ["Sb", "4e", 0, 0.5815, 0.25], ["Br", "8f", 0.206, 0.305, 0.7177], ["Br", "8f", 0.2362, 0.0597, 0.7614]], "relaxed_in": "r²SCAN+rVV10", "starting_structure": "a calculated one from the Alexandria database"}, "ground_state": {"method": "r²SCAN+rVV10", "program": "our DFT code", "energy_above_hull_meV_per_atom": 19, "magnetic_order": "none"}, "run_times": {"this_property": ["Our DFT code, r²SCAN+rVV10 single point with Bader charges (12 atoms, 120 k-points): 8 s on 16 vCPUs (AMD EPYC)."]}}